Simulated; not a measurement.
{"formula": "Rb3Ag2PuCl9", "space_group": "C2/m", "property": "relaxed structure and formation energy", "method": {"name": "r²SCAN+rVV10", "program": "dft", "known_error": "On compounds of Pa to Cm in our tests, with or without rVV10, it missed over 50 measured formation enthalpies by 0.07 to 0.08 eV per atom and 147 volumes by 2.2% on average."}, "notes": ["A learned potential took the relaxation's first steps, and DFT finished it. No distortion of lower symmetry was looked for, except any that an order of spins or orbitals brings, so the crystal may be unstable against one.", "The values with spin–orbit coupling rest on a further run, with no atom moved and the spins started along c. All the others leave it out. With Pa to Cm we haven't tested the coupling's effect on the formation energy against measurement, and it can differ much between functionals and between programs.", "The hull is built from a list of measured and predicted phases of these elements, in the same method. Most of those were relaxed by a learned potential and then loosely by DFT, which in a few left the potential's cell as it was.", "In our tests the cohesive energies of 22 transition metals missed by 0.4 eV per atom on average, and a compound carries its elements' errors in proportion.", "In our tests the cohesive energies of Th to Cm missed by up to 1 eV per atom.", "The density takes Pu's mass number as 244.", "A label such as Rb1 counts that element's sites, in the structure's order.", "The formation energy is relative to bcc Rb, fcc Ag, distorted δ-Pu (not its usual form, antiferromagnetic in r²SCAN+rVV10, unlike the real metal) and Cl₂ molecules.", "Our list of phases has no other structure of this formula, so none was compared.", "A partly filled 5f shell has several states in r²SCAN, and a calculation can end in one that is up to 0.1 eV per atom above the lowest, with another gap and another ranking of the magnetic orders. An order of the 5f electrons can distort a crystal far more here than it really does: in our tests it strained a cubic one by 3.5%.", "The moments on plutonium are the spins alone, without the orbital moment, which opposes the spin and is usually as large or larger. The real moments on plutonium, and their order, may be quite different, or they may vanish. With five 5f electrons plutonium's real moment is about 1 μB at most, and with six it is zero, so a larger spin here doesn't mean a larger real moment.", "Plutonium has no stable isotope, so this crystal is radioactive.", "Its gap is called direct or indirect in the zone of the magnetic cell, which is twice as large as the crystal's primitive cell and folds its bands. r²SCAN puts the filled 5f levels of plutonium too high and the empty ones too low, so the real gap may be much wider than r²SCAN's, as it was by 1.5 to 2 eV in our tests of three dioxides.", "r²SCAN+rVV10 can choose the wrong magnetic order, or give one to a crystal that really has none."], "caution": "Some of these results are doubtful; see the notes after them.", "structure": {"cell": {"a": 12.505, "b": 7.504, "c": 9.245, "beta": 90.69}, "sites": [["Rb", "2a", 0, 0, 0], ["Rb", "4i", 0.3278, 0, 0.2774], ["Ag", "4i", 0.3317, 0, 0.8398], ["Pu", "2c", 0, 0, 0.5], ["Cl", "2b", 0, 0.5, 0], ["Cl", "4e", 0.25, 0.25, 0], ["Cl", "4i", 0.1946, 0, 0.6163], ["Cl", "8j", 0.0573, 0.2473, 0.3183]], "relaxed_in": "r²SCAN+rVV10", "before_relaxation": {"source": "a calculated one from the Alexandria database", "space_group": "P-3m1", "cell": {"a": 7.556, "c": 9.422}, "sites": [["Rb", "1a", 0, 0, 0], ["Rb", "2d", "1/3", "2/3", 0.2729], ["Ag", "2d", "1/3", "2/3", 0.8439], ["Pu", "1b", 0, 0, 0.5], ["Cl", "3e", 0.5, 0, 0], ["Cl", "6i", 0.1631, 0.8369, 0.6626]]}}, "values": {"formation_energy_eV_per_atom": -1.837, "energy_above_hull_meV_per_atom": 25, "cohesive_energy_eV_per_atom": 3.46, "band_gap_eV": 0.1, "gap_is_direct": true, "least_direct_gap_eV": 0.1, "density_g_per_cm3": 3.96, "volume_Å3_per_atom": 28.91, "magnetic_order": "antiferromagnetic", "kind_of_order_is_decided_in_this_method": true, "net_moment_μB_per_formula_unit": 0.0, "formation_energy_with_spin_orbit_eV_per_atom": -1.841, "band_gap_with_spin_orbit_eV": 0.1, "dimensions_of_bonding": 3, "is_polar": false, "nearest_neighbours_Å": {"Ag–Cl": 2.56, "Pu–Cl": 2.61, "Rb–Cl": 3.31}, "neighbours": {"Rb1": "10 Cl (4 at 3.55, 4 at 3.65 and 2 at 3.75 Å) [2 more Cl at 4.33 Å]", "Rb2": "10 Cl at 3.31 to 3.89 Å [2 more Cl at 4.42 Å]", "Ag": "6 Cl at 2.56 to 2.78 Å [AgCl₆ octahedron, angles 84 to 101°]", "Pu": "6 Cl (4 at 2.61 and 2 at 2.65 Å) [PuCl₆ octahedron]", "Cl1 and Cl2": "2 Ag at 2.56 to 2.61 Å (180° apart) and 4 Rb at 3.31 to 3.75 Å", "Cl3 and Cl4": "1 Pu at 2.61 to 2.65 Å, 1 Ag at 2.67 to 2.78 Å and 3 Rb at 3.46 to 3.89 Å"}, "lowest_mixture_of_other_formulas": [{"formula": "Rb2PuCl6", "space_group": "P-3m1", "share_of_atoms": 0.6, "formation_energy_eV_per_atom": -2.295, "structure_is_by_analogy": true}, {"formula": "AgCl", "space_group": "Fm-3m", "share_of_atoms": 0.2, "formation_energy_eV_per_atom": -0.673, "structure_is_from": "the Materials Project"}, {"formula": "Rb2AgCl3", "space_group": "Pnma", "share_of_atoms": 0.2, "formation_energy_eV_per_atom": -1.755, "structure_is_from": "the Materials Project"}], "energy_above_that_mixture_meV_per_atom": 25}, "notes_on_the_results": {"notes": ["The crystal's relaxation began in space group P-3m1 with 15 atoms in the primitive cell, and didn't keep that symmetry.", "Through its 6 Cl, Ag shares corners with 3 Ag (Ag–Cl–Ag 180°) and 3 Pu. Through its 6 Cl, Pu shares corners with 6 Ag. That count leaves out Rb.", "The Rb₂PuCl₆ in the mixture lies 2 meV per atom below a measured form, which is in space group P6_3mc (COD 1530442).", "The starting structure's symmetry leaves electrons in a partly filled degenerate level, so strains that split it were tried too, and led to this state.", "Spin–orbit coupling, which the search of orders leaves out, splits an f shell's levels by itself, so the real crystal may gain nothing by distorting.", "Spin–orbit coupling changes the gap by at most a third, and on average narrows the direct gaps by under a third of the least one, so the bands are taken not to be inverted by it. Its band edges weren't searched for again with spin–orbit coupling, so its gap with that may be too wide."]}, "run_times": {"relaxation_and_ground_state": ["The learned potential PET-OMat, first guess at the structure, which DFT may not use (15 atoms): 10 s on 4 vCPUs (AMD EPYC).", "r²SCAN+rVV10 single point (15 atoms, 18 k-points, spin-polarised): 1.9 min on 4 vCPUs (Intel Xeon).", "r²SCAN+rVV10 single point, 22 runs (spin-polarised): from 16 s (15 atoms, 4×4×4 k-mesh, light settings) to 4.5 min (30 atoms, 30 k-points, light settings) on 16 vCPUs, summing to 30 min.", "r²SCAN+rVV10 relaxation, 7 runs (spin-polarised): from 83 s (15 atoms, 288 k-points, 2 steps) to 32 min (15 atoms, 90 k-points, 20 steps) on 16 vCPUs, summing to 69 min.", "r²SCAN+rVV10 single point with band energies, 3 runs (30 atoms, spin-polarised): from 60 s (18 k-points, bands at 12 k-points) to 6.1 min (48 k-points, bands at 73 k-points) on 16 vCPUs, summing to 8.9 min.", "r²SCAN+rVV10+SOC single point with band energies (30 atoms, 18 k-points, bands at 12 k-points): 31 min on 16 vCPUs (Intel Xeon).", "Together these used 37 vCPU-hours."]}}